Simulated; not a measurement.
{"formula": "MnRuSe2", "space_group": "P-4m2", "property": "band gap", "method": {"name": "HSE06, without phonons or spin–orbit coupling", "program": "dft", "known_error": "In our tests HSE06 left no gap in two magnets that are measured to have one of about 1 eV or more."}, "notes": ["The calculation keeps the crystal's symmetry, so it could miss a gap that needs orbitals or charges to order, or atoms to pair.", "Spin–orbit coupling, which is left out, can open a gap in a partly filled 4d or 5d shell.", "The remaining notes are on the crystal's structure and ground state.", "Without a U, r²SCAN+rVV10 can turn an insulating sulfide or selenide with moments into a metal, as r²SCAN did GaV₄S₈ in our tests, though most such metals had no gap in HSE06 either.", "r²SCAN+rVV10 can give a metal moments that are too large, or that the real one lacks, and can choose the wrong order."], "caution": "The crystal's structure or ground state is in some doubt; see the notes after the results.", "values": {"band_gap_eV": 0.0}, "structure": {"cell": {"a": 3.812, "c": 5.62}, "sites": [["Mn", "1a", 0, 0, 0], ["Ru", "1b", 0.5, 0.5, 0], ["Se", "2g", 0, 0.5, 0.2738]], "relaxed_in": "r²SCAN+rVV10", "starting_structure": "a calculated one from the Alexandria database"}, "ground_state": {"method": "r²SCAN+rVV10", "program": "dft", "energy_above_hull_meV_per_atom": 312, "band_gap_eV": 0.0, "magnetic_order": "antiferromagnetic"}, "notes_on_the_results": {"notes": ["The remaining notes are on the crystal's structure and ground state.", "The ground state leaves out spin–orbit coupling, which is strong on Ru, and can change or remove the moments, and with them the order and any gap."]}, "run_times": {"this_property": ["HSE06 single point with band energies, 2 runs (8 atoms, 147 k-points, bands at 4 k-points, spin-polarised): 64 to 68 s each on 16 vCPUs (AMD EPYC).", "PBEsol+U single point, 4 runs (8 atoms, 16 k-points, spin-polarised): 6 to 10 s each on 4 vCPUs (AMD EPYC), summing to 30 s.", "PBEsol+U search for the lowest filling of the orbitals (8 atoms, 16 k-points, spin-polarised, light settings): 32 s on 4 vCPUs (AMD EPYC).", "Together these used 39 vCPU-minutes."]}}